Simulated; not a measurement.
{"formula": "AgAlP2S6", "space_group": "C2", "property": "Seebeck coefficient against doping and temperature", "of": {"carriers": "holes"}, "method": {"name": "Boltzmann equation at a constant relaxation time, on r²SCAN's bands with spin–orbit coupling and without rVV10", "program": "The DFT code and BoltzTraP2 26.3.1", "known_error": "In our only tests with gaps over 1 eV in r²SCAN, on three oxides and TiCoSb, whose gaps reach 2.2 eV, it fell short of all 14 measured coefficients, typically by a third."}, "notes": ["BoltzTraP2 interpolated the bands from 200 k-points that symmetry leaves distinct, and misses further points near the edges by about 3 meV.", "Each mass is that of one parabolic band with as many holes and the same conductivity or Seebeck coefficient.", "The values without an axis are for grains of all orientations side by side. In so low a symmetry the axes are the conductivity's principal ones, which are found anew at each doping and temperature.", "While one sign of carrier conducts, the coefficient depends on how the relaxation time changes with energy, and not on its length. The second set of values has scattering in proportion to the density of states, which in doped crystals missed measurements by more, nearly always falling short, and sometimes had the wrong sign.", "The highest power factor is sought among the dopings of 10¹⁷ to 10²¹ per cm³ that give the coefficient the carriers' own sign, and leave the Fermi level within 0.5 eV of the gap.", "Doping only moves the Fermi level in the static crystal's bands, which is crude at 10²¹ per cm³. Phonon drag and polarons are left out, and whether the crystal can be so doped or so heated isn't calculated.", "The remaining notes are on the crystal's structure and ground state.", "r²SCAN+rVV10 puts Cu's and Ag's filled d levels too high, so such a compound's gap is typically 0.6 to 1.1 eV too narrow, and can close."], "values": {"net_doping_per_cm3": [1e+18, 1e+19, 1e+20, 1e+21], "seebeck_coefficient_microvolt_per_K": {"300 K": [528, 334, 176, 89], "600 K": [682, 484, 295, 131], "900 K": [746, 548, 352, 166]}, "seebeck_coefficient_with_scattering_by_density_of_states_microvolt_per_K": {"300 K": [438, 244, 71, 1], "600 K": [561, 363, 173, 30], "900 K": [639, 441, 246, 74]}, "seebeck_coefficient_by_axis_microvolt_per_K": {"best conducting": {"300 K": [523, 329, 167, 73], "600 K": [665, 468, 278, 116], "900 K": [730, 532, 336, 152]}, "second": {"300 K": [536, 343, 190, 111], "600 K": [707, 510, 320, 149], "900 K": [766, 567, 371, 180]}, "third": {"300 K": [530, 338, 194, 81], "600 K": [688, 490, 299, 132], "900 K": [751, 553, 357, 175]}}, "conductivity_over_relaxation_time_1e18_per_ohm_m_s": {"300 K": [0.029, 0.29, 2.6, 18], "600 K": [0.019, 0.19, 1.8, 13], "900 K": [0.013, 0.13, 1.2, 10]}, "conductivity_over_relaxation_time_by_axis_1e18_per_ohm_m_s": {"best conducting": {"300 K": [0.053, 0.53, 4.7, 27], "600 K": [0.031, 0.31, 2.9, 20], "900 K": [0.019, 0.19, 1.9, 15]}, "second": {"300 K": [0.026, 0.26, 2.4, 21], "600 K": [0.019, 0.19, 1.9, 16], "900 K": [0.014, 0.14, 1.4, 13]}, "third": {"300 K": [0.0091, 0.089, 0.78, 5.5], "600 K": [0.0063, 0.063, 0.6, 4.3], "900 K": [0.0044, 0.044, 0.42, 3.4]}}, "fermi_level_below_the_valence_band_top_eV": {"300 K": [-0.09, -0.03, 0.05, 0.16], "600 K": [-0.27, -0.15, -0.02, 0.12], "900 K": [-0.48, -0.3, -0.12, 0.08]}, "conductivity_mass_in_electron_masses": {"300 K": [0.96, 0.97, 1.1, 1.6], "600 K": [1.5, 1.5, 1.6, 2.1], "900 K": [2.2, 2.2, 2.3, 2.8]}, "seebeck_mass_in_electron_masses": {"300 K": [1.3, 1.3, 1.7, 3.1], "600 K": [2.2, 2.2, 2.3, 2.5], "900 K": [2.4, 2.4, 2.4, 2.4]}, "highest_power_factor_over_relaxation_time_1e10_W_per_m_K2_s": {"300 K": 15, "600 K": 25, "900 K": 28}, "doping_at_that_power_factor_per_cm3": {"300 K": 7e+20, "600 K": 6e+20, "900 K": 8e+20}, "seebeck_coefficient_at_that_power_factor_microvolt_per_K": {"300 K": 110, "600 K": 165, "900 K": 184}, "gap_of_these_bands_eV": 2.18}, "structure": {"cell": {"a": 6.016, "b": 10.429, "c": 6.762, "beta": 106.75}, "sites": [["Ag", "2a", 0, 0, 0], ["Al", "2a", 0, 0.666, 0], ["P", "4c", 0.0554, 0.3334, 0.1697], ["S", "4c", 0.2134, 0.506, 0.2516], ["S", "4c", 0.2265, 0.6803, 0.7514], ["S", "4c", 0.2549, 0.8131, 0.249]], "relaxed_in": "r²SCAN+rVV10", "starting_structure": "a calculated one, made by putting other elements into a structure from the Materials Project or the Crystallography Open Database and relaxing it with the learned potential PET-OMat"}, "ground_state": {"method": "r²SCAN+rVV10", "program": "dft", "energy_above_hull_meV_per_atom": 0, "magnetic_order": "none"}, "notes_on_the_results": {"notes": ["The bands have a gap of 2.18 eV, against a gap of 2.18 eV without spin–orbit coupling.", "Within 0.3 eV of their top, the valence bands have maxima at the zone-boundary point k = (0, 1, 0) (one valley) and at the zone-boundary point k = (0.5, 0.5, −0.5) (2 valleys, 0.13 eV lower). Here k is in the reciprocal axes of the conventional cell. Valleys with a barrier of under 15 meV between them count as one."]}, "run_times": {"this_property": ["r²SCAN single point, 2 runs (10 atoms): 9 s (48 k-points) and 16 s (180 k-points) on 4 vCPUs (AMD EPYC).", "r²SCAN single point with band energies (10 atoms, 48 k-points, bands at 118 k-points): 10 s on 16 vCPUs (AMD EPYC).", "r²SCAN single point with band energies (10 atoms, 48 k-points, bands at 20 k-points): 10 s on 4 vCPUs (AMD EPYC).", "r²SCAN+SOC single point with band energies, 3 runs (10 atoms, 48 k-points): from 14 s (bands at 45 k-points) to 20 s (bands at 140 k-points) on 16 vCPUs (AMD EPYC), summing to 49 s.", "BoltzTraP2, band interpolation and Boltzmann transport (10 atoms, 14 bands, 200 irreducible k-points): 8 s on 4 vCPUs (AMD EPYC).", "BoltzTraP2, band interpolation and search for valleys (10 atoms, 14 bands, 200 irreducible k-points): 4 s on 4 vCPUs (AMD EPYC).", "Together these used 19 vCPU-minutes."]}}